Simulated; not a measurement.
{"formula": "AlF3", "space_group": "R-3c", "property": "core-level binding energy in X-ray photoemission", "of": {"line": "Al 2p3/2"}, "method": {"name": "HSE06 without the valence electrons' spin–orbit coupling, with a core electron taken out of one atom in a supercell of 64 atoms, and the valence electrons relaxed (ΔSCF)", "program": "dft", "known_error": "In our tests without moments, this calculation in HSE06 missed 25 measured lines of B to Ti by 0.45 eV on average, mostly on the low side."}, "notes": ["The hole leaves the supercell charged. The DFT code adds 1.22 eV for its periodic images, with the electrons' permittivity of 1.9 that it gives in r²SCAN.", "Counted from the valence band's top, an energy tells as much of that top as of the atom's charge, and a spectrum that is counted from the Fermi level would lie higher.", "The energies are the calculation's own, with no measured line to set their scale. In the supercell, the DFT code's search for a lower state of the electrons was off. Satellites, vibrations and surfaces are left out.", "The remaining notes are on the crystal's structure and ground state.", "The gap of a halide in r²SCAN is typically 25 to 35% too narrow, by our tests."], "structure": {"cell": {"a": 4.884, "c": 12.482}, "sites": [["Al", "6b", 0, 0, 0], ["F", "18e", 0.4136, 0, 0.25]], "relaxed_in": "r²SCAN", "starting_structure": "a measured one from the Crystallography Open Database"}, "values": {"binding_energy_from_the_valence_band_top_eV": 70.44, "counted_from": "the valence band's top"}, "ground_state": {"method": "r²SCAN", "program": "dft", "energy_above_hull_meV_per_atom": 0, "magnetic_order": "none"}, "notes_on_the_results": {"notes": ["The same calculation in plain r²SCAN gives 73.12 eV. Part of that difference is the core's own, and alike in all of the element's crystals."]}, "run_times": {"this_property": ["HSE06 single point (8 atoms, 72 k-points): 7 s on 16 vCPUs (AMD EPYC).", "r²SCAN DFPT permittivity and Born charges with their ground state (8 atoms, 5×5×5 k-mesh, 5×5×5 k-mesh for the density and further k-points of its own for the field's response): 6 s on 4 vCPUs (AMD EPYC).", "pydefect, image-charge correction: 2 s on 4 vCPUs (AMD EPYC).", "HSE06 ΔSCF core-level binding energy from a ground state and a spin-polarised core-hole run (64 atoms, 9 k-points): 5.2 min on 16 vCPUs (AMD EPYC).", "r²SCAN single point (8 atoms, 72 k-points): 4 s on 4 vCPUs (AMD EPYC).", "r²SCAN ΔSCF core-level binding energy from a ground state and a spin-polarised core-hole run (64 atoms, 9 k-points): 22 s on 16 vCPUs (AMD EPYC).", "Together these used 93 vCPU-minutes."]}}